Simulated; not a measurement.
{"series": "Ions by the loss of NtBu from Mo(NtBu)(OH)ₙ, in the gas", "what_changes": "the number of OH ligands, n", "about": "These values are gathered from the members' own records, and the series may have further members that aren't given here. A pair of members is compared in the methods that have both. The methods disagree on it if two put it in opposite orders, each by more than any stated margin, and it's otherwise too close to tell if one is within that margin. Signs are counted likewise. A percentage is null where the mean size is within the margin. Agreement between methods doesn't show that they're right.", "quantities": [{"quantity": "the threshold at 0 K of dissociative attachment, with the electron on what is lost, in eV", "methods_and_checks": ["A threshold is the least energy that an electron has to bring for the parts at rest, with no barrier or resonance calculated, and a negative one means that the step gives out energy. Single points in PySCF, in a triple-zeta basis with diffuse functions (quadruple zeta for CCSD(T)), on ωB97X-D3(BJ) structures, with a shared spin–orbit shift and, unless the value is vertical, zero-point energy. A member may never have been made. Each ion has the lowest form that any start reached. Other isomers weren't searched for, and may lie lower. Thresholds of attachment aren't checked against measurements."], "members": [{"member": "e⁻ + Mo(NtBu) → Mo + NtBu⁻", "note": "The methods disagree on the spin of Mo(NtBu): the quintet is lower in PBE0-D3(BJ) and r²SCAN-D4, by up to 0.35 eV. The relaxed Mo(NtBu) is taken as the triplet in every method. ωB97M-V is 0.37 eV from CCSD(T) for this value, so the main value is unsure. Its own record has more doubts.", "ωB97M-V": 3.05, "PBE0-D3(BJ)": 2.77, "r²SCAN-D4": 2.58, "B2GP-PLYP-D3(BJ)": 3.49, "CCSD(T)": 3.43}, {"member": "e⁻ + Mo(NtBu)(OH) → Mo(OH) + NtBu⁻", "note": "ωB97M-V is 0.41 eV from CCSD(T) for this value, so the main value is unsure.", "ωB97M-V": 4.46, "PBE0-D3(BJ)": 4.5, "r²SCAN-D4": 4.44, "B2GP-PLYP-D3(BJ)": 4.96, "CCSD(T)": 4.87}, {"member": "e⁻ + Mo(NtBu)(OH)2 → Mo(OH)2 + NtBu⁻", "note": "The methods disagree on the spin of Mo(NtBu)(OH)2: the triplet is lower in PBE0-D3(BJ) and r²SCAN-D4, by up to 0.09 eV. The relaxed Mo(NtBu)(OH)2 is taken as the singlet in every method.", "ωB97M-V": 4.46, "PBE0-D3(BJ)": 4.32, "r²SCAN-D4": 4.36, "B2GP-PLYP-D3(BJ)": 5.0}], "agreement": {"margin": 0.05, "all methods": {"on_each_member's_sign": {"agree": 3, "disagree": 0}, "on_each_pair's_order": {"agree": 2, "disagree": 0, "too_close_to_tell": 1}}, "PBE0-D3(BJ) against ωB97M-V": {"on_each_member's_sign": {"agree": 3, "disagree": 0}, "on_each_pair's_order": {"agree": 2, "disagree": 0, "too_close_to_tell": 1}, "mean_difference": -0.127, "mean_absolute_difference_as_percent_of_the_mean_size": 3.8, "mean_absolute_difference_in_changes_between_members_as_percent_of_their_mean_size": 22.7}, "r²SCAN-D4 against ωB97M-V": {"on_each_member's_sign": {"agree": 3, "disagree": 0}, "on_each_pair's_order": {"agree": 2, "disagree": 0, "too_close_to_tell": 1}, "mean_difference": -0.197, "mean_absolute_difference_as_percent_of_the_mean_size": 4.9, "mean_absolute_difference_in_changes_between_members_as_percent_of_their_mean_size": 31.9}, "B2GP-PLYP-D3(BJ) against ωB97M-V": {"on_each_member's_sign": {"agree": 3, "disagree": 0}, "on_each_pair's_order": {"agree": 2, "disagree": 0, "too_close_to_tell": 1}, "mean_difference": 0.493, "mean_absolute_difference_as_percent_of_the_mean_size": 12.4, "mean_absolute_difference_in_changes_between_members_as_percent_of_their_mean_size": 7.1}, "CCSD(T) against ωB97M-V": {"on_each_member's_sign": {"agree": 2, "disagree": 0}, "on_each_pair's_order": {"agree": 1, "disagree": 0}, "mean_difference": 0.395, "mean_absolute_difference_as_percent_of_the_mean_size": 10.5, "mean_absolute_difference_in_changes_between_members_as_percent_of_their_mean_size": 2.1}}}, {"quantity": "the threshold at 0 K of dissociative ionisation, in eV", "methods_and_checks": ["A threshold is the least energy that an electron has to bring for the parts at rest, with no barrier or resonance calculated, and a negative one means that the step gives out energy. Single points in PySCF, in a triple-zeta basis with diffuse functions (quadruple zeta for CCSD(T)), on ωB97X-D3(BJ) structures, with a shared spin–orbit shift and, unless the value is vertical, zero-point energy. A member may never have been made. Each ion has the lowest form that any start reached. Other isomers weren't searched for, and may lie lower. The check that follows covers only the members that are marked as within it. On 16 measured thresholds of dissociative ionisation (of halomethanes, three hydrides and three carbonyls), ωB97M-V is off by a mean of 0.25 eV (2.1%), which passes the limit of 3% that was set beforehand, as do its trends."], "members": [{"member": "e⁻ + Mo(NtBu) → Mo⁺ + NtBu + 2 e⁻", "note": "The methods disagree on the spin of Mo(NtBu): the quintet is lower in PBE0-D3(BJ) and r²SCAN-D4, by up to 0.35 eV. The relaxed Mo(NtBu) is taken as the triplet in every method. ωB97M-V is 0.59 eV from CCSD(T) for this value, so the main value is unsure. Its own record has more doubts.", "ωB97M-V": 10.25, "PBE0-D3(BJ)": 10.16, "r²SCAN-D4": 10.34, "B2GP-PLYP-D3(BJ)": 10.7, "CCSD(T)": 10.84}, {"member": "e⁻ + Mo(NtBu)(OH) → Mo(OH)⁺ + NtBu + 2 e⁻", "note": "ωB97M-V is 0.64 eV from CCSD(T) for this value, so the main value is unsure. CCSD(T) is unsure, since its triples move it by 0.66 eV for this value.", "ωB97M-V": 12.13, "PBE0-D3(BJ)": 12.28, "r²SCAN-D4": 12.49, "B2GP-PLYP-D3(BJ)": 12.66, "CCSD(T)": 12.78}, {"member": "e⁻ + Mo(NtBu)(OH)2 → Mo(OH)2⁺ + NtBu + 2 e⁻", "note": "The methods disagree on the spin of Mo(NtBu)(OH)2: the triplet is lower in PBE0-D3(BJ) and r²SCAN-D4, by up to 0.09 eV. The relaxed Mo(NtBu)(OH)2 is taken as the singlet in every method.", "ωB97M-V": 11.8, "PBE0-D3(BJ)": 11.6, "r²SCAN-D4": 11.66, "B2GP-PLYP-D3(BJ)": 12.21}], "agreement": {"margin": 0.05, "all methods": {"on_each_member's_sign": {"agree": 3, "disagree": 0}, "on_each_pair's_order": {"agree": 3, "disagree": 0}}, "PBE0-D3(BJ) against ωB97M-V": {"on_each_member's_sign": {"agree": 3, "disagree": 0}, "on_each_pair's_order": {"agree": 3, "disagree": 0}, "mean_difference": -0.0467, "mean_absolute_difference_as_percent_of_the_mean_size": 1.3, "mean_absolute_difference_in_changes_between_members_as_percent_of_their_mean_size": 18.6}, "r²SCAN-D4 against ωB97M-V": {"on_each_member's_sign": {"agree": 3, "disagree": 0}, "on_each_pair's_order": {"agree": 3, "disagree": 0}, "mean_difference": 0.103, "mean_absolute_difference_as_percent_of_the_mean_size": 1.7, "mean_absolute_difference_in_changes_between_members_as_percent_of_their_mean_size": 26.6}, "B2GP-PLYP-D3(BJ) against ωB97M-V": {"on_each_member's_sign": {"agree": 3, "disagree": 0}, "on_each_pair's_order": {"agree": 3, "disagree": 0}, "mean_difference": 0.463, "mean_absolute_difference_as_percent_of_the_mean_size": 4.1, "mean_absolute_difference_in_changes_between_members_as_percent_of_their_mean_size": 6.4}, "CCSD(T) against ωB97M-V": {"on_each_member's_sign": {"agree": 2, "disagree": 0}, "on_each_pair's_order": {"agree": 1, "disagree": 0}, "mean_difference": 0.62, "mean_absolute_difference_as_percent_of_the_mean_size": 5.5, "mean_absolute_difference_in_changes_between_members_as_percent_of_their_mean_size": 3.2}}}, {"quantity": "the threshold at 0 K of dissociative attachment, with the electron on what remains, in eV", "methods_and_checks": ["A threshold is the least energy that an electron has to bring for the parts at rest, with no barrier or resonance calculated, and a negative one means that the step gives out energy. Single points in PySCF, in a triple-zeta basis with diffuse functions (quadruple zeta for CCSD(T)), on ωB97X-D3(BJ) structures, with a shared spin–orbit shift and, unless the value is vertical, zero-point energy. A member may never have been made. Each ion has the lowest form that any start reached. Other isomers weren't searched for, and may lie lower. Thresholds of attachment aren't checked against measurements."], "members": [{"member": "e⁻ + Mo(NtBu) → Mo⁻ + NtBu", "note": "The methods disagree on the spin of Mo(NtBu): the quintet is lower in PBE0-D3(BJ) and r²SCAN-D4, by up to 0.35 eV. The relaxed Mo(NtBu) is taken as the triplet in every method. CCSD(T) is unsure, since its triples move it by 0.70 eV for this value. Its own record has more doubts.", "ωB97M-V": 2.72, "PBE0-D3(BJ)": 2.62, "r²SCAN-D4": 2.54, "B2GP-PLYP-D3(BJ)": 3.16, "CCSD(T)": 3.05}, {"member": "e⁻ + Mo(NtBu)(OH) → Mo(OH)⁻ + NtBu", "note": "ωB97M-V is 0.39 eV from CCSD(T) for this value, so the main value is unsure.", "ωB97M-V": 4.0, "PBE0-D3(BJ)": 4.2, "r²SCAN-D4": 4.24, "B2GP-PLYP-D3(BJ)": 4.56, "CCSD(T)": 4.39}, {"member": "e⁻ + Mo(NtBu)(OH)2 → Mo(OH)2⁻ + NtBu", "note": "The methods disagree on the spin of Mo(NtBu)(OH)2: the triplet is lower in PBE0-D3(BJ) and r²SCAN-D4, by up to 0.09 eV. The relaxed Mo(NtBu)(OH)2 is taken as the singlet in every method. In the reference determinant of B2GP-PLYP-D3(BJ), Mo(OH)2⁻ is a mixture of spins (⟨S²⟩ is 4.06, against 3.75 for a pure quartet), which makes B2GP-PLYP-D3(BJ) less sure.", "ωB97M-V": 3.9, "PBE0-D3(BJ)": 3.94, "r²SCAN-D4": 4.12, "B2GP-PLYP-D3(BJ)": 4.52}], "agreement": {"margin": 0.05, "all methods": {"on_each_member's_sign": {"agree": 3, "disagree": 0}, "on_each_pair's_order": {"agree": 2, "disagree": 0, "too_close_to_tell": 1}}, "PBE0-D3(BJ) against ωB97M-V": {"on_each_member's_sign": {"agree": 3, "disagree": 0}, "on_each_pair's_order": {"agree": 3, "disagree": 0}, "mean_difference": 0.0467, "mean_absolute_difference_as_percent_of_the_mean_size": 3.2, "mean_absolute_difference_in_changes_between_members_as_percent_of_their_mean_size": 23.4}, "r²SCAN-D4 against ωB97M-V": {"on_each_member's_sign": {"agree": 3, "disagree": 0}, "on_each_pair's_order": {"agree": 3, "disagree": 0}, "mean_difference": 0.0933, "mean_absolute_difference_as_percent_of_the_mean_size": 6.0, "mean_absolute_difference_in_changes_between_members_as_percent_of_their_mean_size": 32.8}, "B2GP-PLYP-D3(BJ) against ωB97M-V": {"on_each_member's_sign": {"agree": 3, "disagree": 0}, "on_each_pair's_order": {"agree": 2, "disagree": 0, "too_close_to_tell": 1}, "mean_difference": 0.54, "mean_absolute_difference_as_percent_of_the_mean_size": 15.3, "mean_absolute_difference_in_changes_between_members_as_percent_of_their_mean_size": 14.1}, "CCSD(T) against ωB97M-V": {"on_each_member's_sign": {"agree": 2, "disagree": 0}, "on_each_pair's_order": {"agree": 1, "disagree": 0}, "mean_difference": 0.36, "mean_absolute_difference_as_percent_of_the_mean_size": 10.7, "mean_absolute_difference_in_changes_between_members_as_percent_of_their_mean_size": 4.7}}}]}